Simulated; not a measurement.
{"formula": "Sc5Pd4In", "space_group": "P4/mmm", "property": "orbital make-up of the electronic states", "method": {"name": "r²SCAN, with Löwdin's projections of the states", "program": "our DFT code", "known_error": "In our tests on 61 crystals, our DFT code and VASP agreed within 0.05 eV on a centre and 1 point on a share nine times in ten, but another choice of orbitals often changes a share by 10 to 60% of itself, and typically moves a centre by 0.1 eV, or by 0.3 for an early metal's d and 0.7 for a metal's p."}, "notes": ["Our DFT code projects the states on free atoms' orbitals, made orthogonal by Löwdin's method, and our own script averages over energy, so counts and shares are approximate.", "A shell's centre is the mean energy of the middle 80% of its filled states, over all its element's atoms, and its marks are the means around their 10% and 90% points. Its count includes its share of the bonds, so a formally empty shell has one too.", "Energies are from the Fermi level, and states are counted down to −12 eV, or −17 for Sc 3d, In 5s and In 5p. A shell may have gaps between its marks, so its centre is a mean and needn't be a level. Weight in a distant band can pull a mark far out, and the centre too.", "Densities of states are of both spins, and are converged to about 5%, except beside narrow peaks and in dips. Those at the Fermi level are averaged over about 0.1 eV, so beside a steep edge they take in its tail.", "The rest of the states lies in shells that aren't named, such as most elements' outer s, or in no orbital, as between the atoms. Most metals' empty p shells aren't projected on, so their neighbours' counts and shares take in part of that weight.", "The d shell of Sc is wide enough to take in part of the neighbours' states, so its weight in the filled states and at the Fermi level can be too high.", "These states are calculated without spin–orbit coupling, which would split In 5p."], "values": {"filled_shells": {"Sc 3d": {"electrons_per_atom": 1.8, "centre_eV": -2.31, "lower_mark_eV": -4.5, "upper_mark_eV": -0.3}, "Pd 4d": {"electrons_per_atom": 9.3, "centre_eV": -3.71, "lower_mark_eV": -4.5, "upper_mark_eV": -2.6}, "In 5s": {"electrons_per_atom": 1.2, "centre_eV": -5.93, "lower_mark_eV": -8.1, "upper_mark_eV": -2.6}, "In 5p": {"electrons_per_atom": 2.5, "centre_eV": -2.56, "lower_mark_eV": -6.1, "upper_mark_eV": -0.7}}, "states_at_the_fermi_level_per_eV_per_atom": 0.61, "mean_states_per_eV_per_atom_in_ranges_from_the_fermi_level": {"−1.5 to 0 eV": 0.5, "−0.3 to 0 eV": 0.58, "0 to 0.3 eV": 0.7, "0 to 1.5 eV": 1.15}, "shares_at_the_fermi_level_percent": {"Sc 3d": 58, "Pd 4d": 13, "In 5p": 5, "the rest": 24}, "states_at_the_fermi_level_per_eV_per_atom_of_its_element": {"Sc 3d": 0.71, "Pd 4d": 0.19, "In 5s": 0.028, "In 5p": 0.29}}, "structure": {"cell": {"a": 3.308, "c": 17.168}, "sites": [["Sc", "1a", 0, 0, 0], ["Sc", "2g", 0, 0, 0.1913], ["Sc", "2g", 0, 0, 0.3811], ["Pd", "2h", 0.5, 0.5, 0.0955], ["Pd", "2h", 0.5, 0.5, 0.288], ["In", "1d", 0.5, 0.5, 0.5]], "relaxed_in": "r²SCAN", "starting_structure": "a calculated one from the Alexandria database"}, "ground_state": {"method": "r²SCAN", "program": "our DFT code", "energy_above_hull_meV_per_atom": 13, "magnetic_order": "none"}, "notes_on_the_results": {"notes": ["Within 1.5 eV of the Fermi level the density of states, per eV and atom and averaged over about 0.1 eV, is highest (1.69) at +1.00 eV. Within 1.5 eV of the Fermi level it is lowest (0.37) at −1.35 eV."]}, "run_times": {"this_property": ["Our DFT code, r²SCAN single point with density of states (10 atoms, 363 k-points, 1,600-point k-mesh for the density of states): 28 s on 16 vCPUs (AMD EPYC)."]}}